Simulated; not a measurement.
{"subject": "a clean grain boundary", "material": "Ru (hcp)", "boundary": "(32-52) twin boundary", "method": "Plane-wave PAW DFT in our DFT code, at 0 K, without vibrations or spin–orbit coupling. The cell is a periodic bicrystal of 88 atoms, with two equivalent boundaries about 12 Å apart. r²SCAN relaxed its atoms (to 0.01 eV/Å, from a shaken start in place of the program's test for saddles) and its third vector, with the other two held at r²SCAN's bulk lattice. The boundary's energy is the bicrystal's excess over the perfect crystal, on the same k-points in the plane. The work of separation is the energy to part one boundary into two faces in the same repeat, so it has no plastic work and no larger reconstruction. The faces are as the cut leaves them, and may keep part of the boundary. r²SCAN relaxed the faces on a coarser mesh, and their energy is on the bicrystal's. The values in PBEsol and RPBE are single points on r²SCAN's structures, scaled evenly to each method's own bulk volume. The bicrystal's mesh has 66 k-points, a Gaussian smearing of 0.15 eV is extrapolated to none, and the smooth cutoff's middle is 450 eV in r²SCAN, 450 eV in PBEsol and 450 eV in RPBE. The search for lower electronic states was on for these energies.", "search": "Potentials only proposed the structures. 1,107 trials, many with annealing, varied the grains' slide and the boundary's number of atoms, in repeats of up to 2 coincidence cells. Most ran on the learned potential NEP89, and the learned potential PET-MAD ranked the best. The first two searches, which were independent, ended on the same energy. r²SCAN relaxed 5 candidates, and this is the lowest that ended soundly, or the simplest within 0.003 J/m² plus 0.7% of it. The cut is the weakest that the potential found among 87 flat and wavy ones, with the two weakest compared in r²SCAN.", "lab_check": "This sort missed its lab check, of clean boundaries in metals. The median of three of our higher-energy boundaries stood for a polycrystal. The energies were measured hot, and ours are at 0 K. Works of separation are unchecked.", "our_tests": "These are of samples from all our crystals. Of 62 boundaries searched again, about three times as long and from other seeds, 4 fell by 3 to 5% in energy and no other by over 1%. In 30, grains 1.7 times as thick changed the energy by 1.3% on average (at most 6.5%), and the excess volume by 0.03 Å (10% of its mean). Relaxing 13 again, with no symmetry and the program's own tolerances and test for saddles, left 12 within 0.5%, while one grain of the other transformed. On six, VASP's r²SCAN was within 3% of our DFT code's in the work of separation, and in the energy within 4%, or 0.003 J/m² for a twin of 0.02.", "geometry": {"relation": "The upper grain is the lower one turned by 180° about the boundary's normal.", "disorientation_deg": 31, "lower_grain's_directions": {"x": "[-12-1-3]"}, "r²SCAN_lattice_constants_A": [2.704, 2.704, 4.262], "in_series": ["twins by 180° about the boundary's normal"]}, "boundary_energy_J_m2": {"r²SCAN": 2.035, "PBEsol": 2.175, "RPBE": 1.861}, "work_of_separation_J_m2": {"r²SCAN": 5.06, "PBEsol": 5.46, "RPBE": 4.26}, "agreement": "The methods agree on the sign of the boundary's energy, and span 15% of r²SCAN's value. The methods agree on the sign of the work of separation, and span 24% of r²SCAN's value.", "r²SCAN_form": {"about": "A bond joins atoms within 3.24 Å. An atom is disturbed if its nearest shells, of twelve or more atoms, lie, as a root mean square, over a tenth of the shortest bond from their places in either grain. A hole's radius is the distance from its middle to the nearest nucleus. Counts are for one boundary.", "excess_volume_A3_per_A2": 0.3, "repeat_in_coincidence_cells": 1, "repeat's_area_A2": 51.8, "the_boundary's_plane_is": "no mirror or glide plane", "disturbed_atoms_per_nm2": 32.8, "net_bonds_missing_per_nm2": 21.2, "bonds_cut_in_separation_per_nm2": 44.4, "shortest_distances_A": {"bicrystal": {"Ru–Ru": 2.34}, "bulk": {"Ru–Ru": 2.64}}, "roomiest_hole's_radius_A": {"bicrystal": 2.14, "bulk": 1.89}}, "r²SCAN_sites": {"about": "The 12 most disturbed of the boundary's unlike sites, and then the bulk's.", "columns": ["element", "height_over_the_boundary_A", "in_each_repeat", "bonds", "shortest_bond_A", "mean_bond_A", "voronoi_volume_A3", "bader_charge_e"], "rows": [["Ru", -0.18, 1, 10, 2.48, 2.66, 14.8, 0.02], ["Ru", -0.25, 1, 10, 2.37, 2.68, 14.5, 0.01], ["Ru", 0.41, 1, 11, 2.49, 2.78, 15.6, 0.0], ["Ru", -1.08, 1, 10, 2.49, 2.64, 14.4, -0.06], ["Ru", 1.31, 1, 10, 2.34, 2.6, 13.8, -0.01], ["Ru", -1.11, 1, 12, 2.62, 2.74, 14.7, -0.04], ["Ru", -0.93, 1, 10, 2.34, 2.6, 13.6, 0.0], ["Ru", 1.11, 1, 10, 2.61, 2.71, 15.9, 0.03], ["Ru", 0.16, 1, 12, 2.52, 2.7, 13.9, -0.02], ["Ru", 2.09, 1, 11, 2.6, 2.69, 14.7, -0.02], ["Ru", 0.84, 1, 11, 2.55, 2.65, 13.7, 0.01], ["Ru", 2.02, 1, 11, 2.48, 2.62, 13.1, -0.02], ["Ru", "bulk", null, 12, 2.64, 2.67, 13.5, 0.0]]}, "r²SCAN_other_forms": [{"repeat_in_coincidence_cells": 2, "boundary_energy_J_m2": 2.218, "excess_volume_A3_per_A2": 0.3}, {"repeat_in_coincidence_cells": 1, "boundary_energy_J_m2": 2.252, "excess_volume_A3_per_A2": 0.31}], "r²SCAN_structure": {"about": "The relaxed bicrystal, in Cartesian Å. One boundary lies at z = 11.76, and the other at about 0.", "cell": [[5.048, 0.0, 0.0], [0.747, 10.264, 0.0], [0.0, 0.0, 23.511]], "atoms": ["Ru 4.46 6.28 0.16", "Ru 2.36 2.00 0.41", "Ru 2.03 5.76 0.84", "Ru 4.91 1.66 1.11", "Ru 1.04 8.13 1.31", "Ru 3.84 4.02 1.55", "Ru 3.52 7.80 2.02", "Ru 2.42 10.20 2.09", "Ru 1.30 3.69 2.30", "Ru 5.30 6.06 2.74", "Ru 4.98 9.84 2.87", "Ru 3.13 1.95 3.08", "Ru 2.77 5.70 3.38", "Ru 1.70 8.07 3.84", "Ru 0.60 1.61 3.84", "Ru 4.57 3.97 4.24", "Ru 4.22 7.74 4.49", "Ru 3.14 10.14 4.72", "Ru 2.05 3.61 4.93", "Ru 0.98 6.00 5.33", "Ru 5.66 9.79 5.44", "Ru 3.84 1.90 5.76", "Ru 3.50 5.65 6.03", "Ru 2.43 8.05 6.39", "Ru 1.33 1.53 6.44", "Ru 5.28 3.91 6.82", "Ru 4.95 7.69 7.07", "Ru 3.87 10.07 7.38", "Ru 2.76 3.59 7.53", "Ru 1.69 5.95 7.93", "Ru 1.34 9.73 8.07", "Ru 4.56 1.85 8.36", "Ru 4.22 5.61 8.61", "Ru 3.12 7.99 8.97", "Ru 2.06 1.51 9.04", "Ru 0.93 3.86 9.43", "Ru 0.65 7.65 9.60", "Ru 4.55 9.96 9.99", "Ru 3.41 3.49 10.15", "Ru 2.57 5.92 10.65", "Ru 2.00 9.66 10.68", "Ru 0.24 1.74 10.82", "Ru 5.14 6.35 11.50", "Ru 2.69 1.38 11.58", "Ru 1.34 3.99 11.92", "Ru 3.43 8.27 12.17", "Ru 3.76 4.50 12.59", "Ru 0.88 8.61 12.87", "Ru 4.76 2.13 13.06", "Ru 1.95 6.25 13.31", "Ru 2.28 2.46 13.77", "Ru 3.38 0.07 13.85", "Ru 4.50 6.57 14.06", "Ru 0.50 4.21 14.50", "Ru 0.81 0.42 14.62", "Ru 2.66 8.31 14.84", "Ru 3.02 4.57 15.13", "Ru 4.09 2.19 15.59", "Ru 5.19 8.65 15.59", "Ru 1.23 6.29 15.99", "Ru 1.57 2.52 16.24", "Ru 2.66 0.13 16.48", "Ru 3.74 6.65 16.68", "Ru 4.81 4.27 17.08", "Ru 0.14 0.48 17.20", "Ru 1.95 8.36 17.51", "Ru 2.29 4.61 17.78", "Ru 3.36 2.21 18.14", "Ru 4.47 8.73 18.20", "Ru 0.51 6.35 18.57", "Ru 0.84 2.58 18.83", "Ru 1.92 0.20 19.13", "Ru 3.04 6.68 19.29", "Ru 4.10 4.31 19.69", "Ru 4.45 0.53 19.82", "Ru 1.23 8.42 20.11", "Ru 1.57 4.65 20.37", "Ru 2.67 2.27 20.72", "Ru 3.74 8.76 20.79", "Ru 4.86 6.41 21.18", "Ru 5.15 2.61 21.35", "Ru 1.24 0.30 21.75", "Ru 2.38 6.77 21.91", "Ru 3.23 4.34 22.40", "Ru 3.79 0.60 22.44", "Ru 5.55 8.53 22.58", "Ru 0.65 3.91 23.26", "Ru 3.10 8.88 23.33"]}, "notes_on_the_results": {"doubts": ["In r²SCAN the cleaved cell is spin-polarised."]}, "run_times": ["search for the boundary's low forms, on the learned potential NEP89 (in LAMMPS) and the learned potential PET-MAD, 2 runs: 371 to 833 s each on 16 vCPUs (AMD EPYC, Intel Xeon).", "r²SCAN relaxation of the bulk, in our DFT code (2 atoms): 21 s on 16 vCPUs (AMD EPYC).", "r²SCAN relaxation of one form of the boundary, with single points of it and of the perfect crystal, in our DFT code, 4 runs (88 to 92 atoms): 562 to 721 s each on 16 vCPUs (AMD EPYC).", "r²SCAN relaxation of one form of the boundary, with single points of it and of the perfect crystal, in our DFT code (182 atoms): 742 s on 32 vCPUs (AMD EPYC).", "r²SCAN single points of the bicrystal and the perfect crystal, in our DFT code, 2 runs (88 to 90 atoms): 1,236 to 1,496 s each on 16 vCPUs (AMD EPYC, Intel Xeon).", "search for the weakest cut, on the learned potential PET-MAD (88 atoms): 158 s on 16 vCPUs (AMD EPYC).", "r²SCAN relaxation and single point of the cleaved cell, in our DFT code, 2 runs (88 atoms): 5,896 to 12,228 s each on 32 vCPUs (AMD EPYC, Intel Xeon).", "PBEsol relaxation of the bulk, in our DFT code (2 atoms): 17 s on 16 vCPUs (AMD EPYC).", "PBEsol single points of the bicrystal and the perfect crystal, in our DFT code (88 atoms): 648 s on 16 vCPUs (AMD EPYC).", "PBEsol single point of the cleaved cell, in our DFT code (88 atoms): 507 s on 32 vCPUs (AMD EPYC).", "RPBE relaxation of the bulk, in our DFT code (2 atoms): 17 s on 16 vCPUs (AMD EPYC).", "RPBE single points of the bicrystal and the perfect crystal, in our DFT code (88 atoms): 658 s on 16 vCPUs (AMD EPYC).", "RPBE single point of the cleaved cell, in our DFT code (88 atoms): 732 s on 32 vCPUs (AMD EPYC).", "r²SCAN single points of the bicrystal and the perfect crystal, in our DFT code (182 atoms): 4,236 s on 32 vCPUs (AMD EPYC)."]}